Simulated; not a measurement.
{"formula": "Sr3GaAlSi2", "space_group": "Imm2", "property": "optical response and colour of a metal", "method": {"name": "r²SCAN", "program": "dft", "known_error": "In our tests on 21 metals, its reflectance near 633 nm missed the measured one by 4 percentage points in the median, but by 19 to 28 in copper, TiN and AuAl₂, and in an earlier test by 38 in VN."}, "notes": ["The spectrum is that of independent particles, without local fields or spin–orbit coupling. The free electrons' damping isn't calculated, but taken as 0.1 eV. The transitions between bands are smeared by 0.1 eV, and their lifetimes, which would smooth peaks and dips, are left out.", "A reflectance is a flat surface's at normal incidence, and the colour is that of its mirror reflection in daylight. They and ε are means over polarisations. The film is free-standing and has that mean ε, and the sunlight is AM1.5G. The sphere is far smaller than the wavelength, and a value for a range is a mean over photon energy.", "The lowest plasmon is taken as the first energy at which ε₁ rises through zero with an ε₂ under 2, or under 5 if that zero is sharp. The strongest peak of energy loss can lie far higher."], "values": {"unscreened_plasma_energy_of_free_electrons_eV": 2.39, "least_unscreened_plasma_energy_over_polarisations_eV": 0.85, "polarisation_of_plasmon_and_onset": "along a", "lowest_plasmon_eV": 0.73, "interband_onset_eV": 0.66, "width_of_clear_window_above_plasmon_eV": 0.0, "reflectance_percent": {"450 nm": 42, "550 nm": 43, "633 nm": 40, "650 nm": 40}, "permittivity_at_633_nm": {"ε1": 11, "ε2": 13}, "interband_ε2": {"0.5 eV": 4.5, "0.75 eV": 5.1, "1 eV": 9.6, "1.25 eV": 9.7, "1.5 eV": 8.3, "2 eV": 13, "3 eV": 13, "5 eV": 5.9}, "colour_CIELAB": {"L*": 71, "a*": -2, "b*": 0, "C*": 2}, "sunlight_absorbed_by_an_opaque_piece_percent": 60, "daylight_through_a_10_nm_film_percent": 29, "width_of_hyperbolic_range_eV": 0.45, "absorption_of_a_small_sphere_in_water_um2_per_um3": {"400 to 700 nm": 12, "700 to 1350 nm": 4.3}, "mean_interband_ε2_from_800_to_2500_nm": 7.6}, "structure": {"cell": {"a": 4.183, "b": 4.819, "c": 19.038}, "sites": [["Sr", "2a", 0, 0, 0], ["Sr", "2a", 0, 0, 0.3678], ["Sr", "2b", 0, 0.5, 0.6805], ["Ga", "2b", 0, 0.5, 0.1174], ["Al", "2b", 0, 0.5, 0.2483], ["Si", "2a", 0, 0, 0.545], ["Si", "2a", 0, 0, 0.8207]], "relaxed_in": "r²SCAN", "starting_structure": "a calculated one from the Open Quantum Materials Database"}, "ground_state": {"method": "r²SCAN", "program": "dft", "energy_above_hull_meV_per_atom": 0, "magnetic_order": "none"}, "notes_on_the_results": {"notes": ["The free electrons' plasma energy is 2.39 eV (3.1 along a, 2.6 along b and 0.9 along c). The plasmon is given for light polarised along a, where the crystal conducts best. With the transitions between bands, the lowest plasmon lies at 0.73 eV, where that polarisation's ε₁ rises through zero and ε₂, with the free electrons' part, is 3.7. With such a loss a zero counts only if its width is under a fifth of its energy, and this one's width is 0.14 eV, which depends on the assumed damping. By axis, the lowest plasmons are: 0.73 eV along a, none under 8 eV (a zero at 0.90 eV is too damped) along b and none under 8 eV (a zero at 0.15 eV is too damped) along c.", "Up to 8 eV, the mean ε₂ of the transitions between bands has a local peak of 16 at 2.3 eV. For light polarised along a, the ε₂ of the transitions between bands first reaches 1 at 0.66 eV. It is over 1 at the plasmon, so no clear window, in which it would stay under 1, opens there.", "At 633 nm, by axis, ε is 13 + 16i along a, 10 + 8.2i along b and 9.4 + 13i along c. Depending on the polarisation, it reflects 45% along a, 35% along b and 41% along c, a contrast of 11 points by the unrounded values.", "Between 0.5 and 5 eV, a small sphere of it in water absorbs with its most prominent peak at 0.80 eV, where its cross-section for each volume is 8.9 μm² per μm³ and ε is −3.0 + 4.1i for the polarisation that absorbs most. By 5 eV that cross-section has risen further, to 89. The sphere's plasmon needs ε₁ near −3.5 and a small ε₂.", "From 0.3 eV, the lowest energy that is looked at, to 0.75 eV the crystal is hyperbolic: ε₁ is negative for one polarisation and positive for another, and in both larger in size than ε₂. The loss matters least at 0.42 eV, where ε is −35 + 13i along a, −29 + 25i along b and 22 + 2.3i along c. Its upper end is set by the negative ε₁, and just beyond it ε is −4.6 + 4.6i along b."]}, "run_times": {"this_property": ["r²SCAN single point with independent-particle optics (7 atoms, 336 k-points, 68 empty bands, k·p interpolation between the k-points): 13 min on 4 vCPUs (AMD EPYC)."]}}